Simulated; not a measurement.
{"formula": "Mn5Rh6Sn", "space_group": "Immm", "property": "altermagnetism and spin splitting", "method": {"name": "r²SCAN", "program": "dft", "known_error": "Its classing of a given order agreed with a second analysis for all 137 antiferromagnets in our tests, so it is as sure as the calculated order and structure."}, "notes": ["These values belong to the calculated collinear order, which may well not be the real one, and another order would have others.", "The values leave out spin–orbit coupling.", "The remaining notes are on the crystal's structure and ground state.", "r²SCAN can give a metal moments that are too large, or that the real one lacks, and can choose the wrong order.", "r²SCAN's large moments on Mn made several metals' volumes over 5% too large in our tests."], "caution": "The crystal's structure or ground state is in some doubt; see the notes after the results.", "structure": {"cell": {"a": 4.3, "b": 6.225, "c": 12.969}, "sites": [["Mn", "2a", 0, 0, 0], ["Mn", "4i", 0, 0, 0.3304], ["Mn", "4j", 0.5, 0, 0.1679], ["Rh", "4h", 0, 0.2562, 0.5], ["Rh", "8l", 0, 0.2474, 0.1671], ["Sn", "2d", 0.5, 0, 0.5]], "relaxed_in": "r²SCAN", "starting_structure": "a calculated one from the Alexandria database"}, "values": {"is_altermagnet": false, "largest_spin_moment_within_a_sphere_μB": 3.95}, "ground_state": {"method": "r²SCAN", "program": "dft", "energy_above_hull_meV_per_atom": 4, "magnetic_order": "antiferromagnetic"}, "notes_on_the_results": {"notes": ["In the calculated order, spins are parallel out to 3.01 Å, and opposed in half of the Mn1–Mn3 pairs at 3.06 Å and in none of the Mn2–Mn3 pairs at 3.11 Å. An element's sites are numbered as they come in the structure. The real crystal's pattern can be another.", "It isn't an altermagnet, since a translation takes one spin's atoms to the other's, which makes the two spins' bands the same at every k-point. None of the orders that were searched is one.", "The remaining notes are on the crystal's structure and ground state.", "In its magnetic order, a distortion shifts atoms by up to 0.02 Å, which is averaged out in the structure that is given."]}}